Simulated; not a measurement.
{"formula": "Sr2SnS3F2", "space_group": "Pnma", "property": "a U for most anions' p and metals' d shells, and the gap", "method": {"name": "ACBN0, starting from the crystal as relaxed in r²SCAN", "program": "Octopus 16.4; Quantum ESPRESSO 7.5", "run_in": "PBEsol+U by ACBN0", "as_run": ["Octopus calculated a U, less its J, for each shell below, from its own orbitals and occupations by ACBN0, self-consistently in PBEsol, without spin or spin–orbit coupling and with no atom moved."], "by_quantity": ["band gap: PBEsol with ACBN0's U's"], "in_general": "ACBN0 gives most anions' p shells and most metals' filled or filling d shells a U, from their Hartree–Fock energy, self-consistently in PBEsol without spin–orbit coupling. Its orbitals aren't orthogonalised, which can change gaps by 1 eV. A magnet starts from its ground state's order, and its orbitals' states aren't searched. On 67 crystals, four magnetic, our tests missed measured gaps by 0.5 eV on average, and by up to 2.4. Octopus calculates the U's and the bands, and Quantum ESPRESSO checks the gap with the same U's. Our own scripts read the gaps from them."}, "notes": ["Octopus calculated a U, less its J, for each shell below, from its own orbitals and occupations by ACBN0, self-consistently in PBEsol, without spin or spin–orbit coupling and with no atom moved.", "The band edges were sought on the k-mesh, and at the ground state's own edges and nearest valleys."], "values": {"band_gap_by_ACBN0_in_eV": 2.94, "mean_U_of_the_most_electronegative_anion's_p_shell_by_ACBN0_in_eV": 8.1}, "structure": {"cell": {"a": 5.967, "b": 18.898, "c": 5.975}, "sites": [["Sr", "8d", 0.2469, 0.073, -0.0024], ["Sn", "4c", 0.343, 0.25, 0.5727], ["S", "4c", 0.2511, 0.25, -0.0238], ["S", "8d", 0.2571, 0.6326, -0.0137], ["F", "8d", 0.0008, 0.4997, 0.2525]], "relaxed_in": "r²SCAN", "starting_structure": "a measured one from the Crystallography Open Database"}, "notes_on_the_results": {"notes": ["Hubbard U: Sn 4d 17.13, F 2p 8.10, S1 3p 3.79 and S2 3p 4.14 eV. No other shell gets one. A state counts towards a U by its share on that shell, so the U is smaller, often by half, where the shell's band mixes with another.", "Band gap: those U's give 2.94 eV (Quantum ESPRESSO, which checks it, gives 2.96 eV). It is direct. In plain PBEsol, on the same structure, the gap is 2.04 eV."]}, "run_times": {"this_calculation": ["Octopus, PBEsol ACBN0 self-consistent DFT+U ground state with a second run without U (32 atoms, 32 k-points, 36×36×112 real-space grid): 3.0 h on 60 vCPUs (Intel Xeon)."]}}